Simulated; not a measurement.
{"formula": "Cs2PtHgH6", "space_group": "P-3m1", "property": "refractive index and optical absorption", "method": {"name": "r²SCAN by independent particles, moved to HSE06's gap, without excitons, local fields, phonons or spin–orbit coupling", "program": "dft", "known_error": "In our tests on 54 crystals with direct gaps over 1.2 eV, it missed the refractive index measured below the gap by 3% on average, while Abbe numbers were about a quarter too high, and absorption near the edge was often only half the measured."}, "notes": ["If p, d or f levels of Pt and Hg form a band edge, spin–orbit coupling mixes them, which can brighten a weak or forbidden transition, though not one that parity forbids.", "The onsets share the error of HSE06's gap. In our tests on nine compounds of Pd, Pt or Ir without moments, none an oxide, fluoride or chloride, HSE06 missed the measured gap by 0.3 eV on average, either way.", "The remaining notes are on the crystal's structure and ground state.", "The gap in r²SCAN is typically 20 to 30% too narrow, by our tests.", "With spin–orbit coupling a gap in r²SCAN is usually too narrow, so it needn't be nearer the real one than the gap without."], "caution": "Some of these results are doubtful; see the notes after them.", "values": {"refractive_index_at_long_wavelengths": 1.74, "electronic_permittivity": 3.03, "refractive_index_at_589_nm": 1.8, "refractive_index_at_589_nm_by_polarisation": {"across c": 1.78, "along c": 1.83}, "birefringence_at_long_wavelengths": 0.037, "birefringence_at_589_nm": 0.051, "abbe_number": 18, "onset_of_direct_absorption_at_1_per_μm_eV": 4.06, "onset_above_band_gap_eV": 0.82, "onset_of_direct_absorption_at_10_per_μm_eV": 4.17, "direct_absorption_at_589_nm_per_μm": 0, "efficiency_of_an_ideal_solar_cell_0.5_μm_thick_by_direct_absorption_percent": 0.4}, "structure": {"cell": {"a": 6.03, "c": 8.072}, "sites": [["Cs", "2d", "1/3", "2/3", 0.1859], ["Pt", "1a", 0, 0, 0], ["Hg", "1b", 0, 0, 0.5], ["H", "6i", 0.1284, 0.8716, 0.8828]], "relaxed_in": "r²SCAN", "starting_structure": "a calculated one from the Alexandria database"}, "ground_state": {"method": "r²SCAN", "program": "dft", "energy_above_hull_meV_per_atom": 74, "magnetic_order": "none"}, "notes_on_the_results": {"notes": ["Every transition is moved up by 0.43 eV, which makes the least direct gap 3.29 eV, as in HSE06. The band gap in HSE06 is 3.25 eV, and without phonons nothing is absorbed between the two.", "The transition across r²SCAN's least direct gap, at L, is weak: its Kane energy 2|p|²/m is 0.03 eV, as a mean over polarisations (0.01 across c and 0.07 along c). The first transition at that point whose mean Kane energy is 1 eV or more lies 1.67 eV higher.", "Direct absorption that is under 1 per μm, but can still matter in a thick piece, begins at the least direct gap of 3.29 eV.", "The polarisations' onsets lie close together: their spread, from where one reaches 1 per μm to where all do, is 0.05 eV.", "Up to 10 eV, the mean ε₂, smoothed by 0.1 eV, has peaks of 6.6 at 5.7 eV, 3.7 at 6.7 eV, 1.9 at 8.0 eV and 1.9 at 8.8 eV.", "Spin–orbit coupling, which is left out, narrows the least direct gap by 0.11 eV, and may move the onsets by as much."]}, "run_times": {"this_property": ["HSE06 single point with band energies (10 atoms, 36 k-points, bands at 3 k-points): 18 s on 16 vCPUs (Intel Xeon).", "r²SCAN single point with independent-particle optics (10 atoms, 100 k-points, 83 bands, k·p interpolation between the k-points): 44 s on 4 vCPUs (Intel Xeon).", "r²SCAN single point with independent-particle optics (10 atoms, 100 k-points, 1 k-point for the optics, 26 empty bands): 13 s on 4 vCPUs (Intel Xeon).", "Together these used 8.6 vCPU-minutes."]}}